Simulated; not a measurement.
{"formula": "Cs5NbO4F2", "space_group": "Amm2", "property": "orbital make-up of the electronic states", "method": {"name": "r²SCAN+rVV10, with Löwdin's projections of the states", "program": "our DFT code", "known_error": "In our tests on 61 crystals, our DFT code and VASP agreed within 0.05 eV on a centre and 1 point on a share nine times in ten, but another choice of orbitals often changes a share by 10 to 60% of itself, and typically moves a centre by 0.1 eV, or by 0.3 for an early metal's d and 0.7 for a metal's p."}, "notes": ["Our DFT code projects the states on free atoms' orbitals, made orthogonal by Löwdin's method, and our own script averages over energy, so counts and shares are approximate.", "A shell's centre is the mean energy of the middle 80% of its filled states, over all its element's atoms, and its marks are the means around their 10% and 90% points. Its count includes its share of the bonds, so a formally empty shell has one too.", "What a shell has below the lowest energy that is counted, as in the 2s bands of N, O and F, is left out, so its count can be short.", "Energies are from the valence-band top, and states are counted down to −12 eV, or −17 for Cs 5p. A shell may have gaps between its marks, so its centre is a mean and needn't be a level. Weight in a distant band can pull a mark far out, and the centre too.", "The shares of the highest filled and the lowest empty state are means over any states that are degenerate with them. Those within 0.3 eV can differ, since a flatter band nearby can outweigh that state.", "The empty d shell of Cs isn't projected on, so the other atoms' shares take in part of that weight.", "These states are calculated without spin–orbit coupling, which would split Cs 5p.", "The remaining notes are on the crystal's structure and ground state.", "In a wide-gap oxide of Ti, V, Nb, Ta, Mo or W, the gap in r²SCAN+rVV10 is typically 0 to 15% below the measured edge of absorption, by our tests."], "caution": "Some of these results are doubtful; see the notes after them.", "structure": {"cell": {"a": 8.409, "b": 10.619, "c": 6.891}, "sites": [["Cs", "2a", 0, 0, 0], ["Cs", "8f", 0.2634, 0.1797, 0.4923], ["Nb", "2b", 0.5, 0, -0.0041], ["O", "4c", 0.3202, 0, 0.1522], ["O", "4e", 0.5, 0.1419, 0.8379], ["F", "4d", 0, 0.2266, 0.7517]], "relaxed_in": "r²SCAN+rVV10", "starting_structure": "a calculated one from the Alexandria database"}, "values": {"filled_shells": {"Cs 5p": {"electrons_per_atom": 5.9, "centre_eV": -6.73, "lower_mark_eV": -7.4, "upper_mark_eV": -5.9}, "Nb 4d": {"electrons_per_atom": 2.8, "centre_eV": -2.11, "lower_mark_eV": -2.5, "upper_mark_eV": -1.8}, "O 2p": {"electrons_per_atom": 5.0, "centre_eV": -1.03, "lower_mark_eV": -2.2, "upper_mark_eV": -0.1}, "F 2p": {"electrons_per_atom": 5.8, "centre_eV": -1.71, "lower_mark_eV": -2.4, "upper_mark_eV": -1.6}}, "shares_within_0.3_eV_of_the_valence_band_top_percent": {"O 2p": 95, "F 2p": 1, "the rest": 4}, "shares_within_0.3_eV_of_the_conduction_band_bottom_percent": {"Nb 4d": 1, "O 2p": 1, "the rest": 99}, "shares_of_the_highest_filled_state_percent": {"O 2p": 94, "F 2p": 1, "the rest": 5}, "shares_of_the_lowest_empty_state_percent": {"the rest": 100}}, "ground_state": {"method": "r²SCAN+rVV10", "program": "our DFT code", "energy_above_hull_meV_per_atom": 28, "magnetic_order": "none"}, "notes_on_the_results": {"notes": ["The highest energy at which Cs 5p holds most of the states is −5.99 eV, and the next band begins 3.65 eV above that.", "The rest of the states lies in shells that aren't named, such as most elements' outer s, or in no orbital, as between the atoms. At the conduction-band bottom it is so large that the named shells are a poor description. Most metals' empty p shells aren't projected on, so their neighbours' counts and shares take in part of that weight."]}, "run_times": {"this_property": ["Our DFT code, r²SCAN+rVV10 single point with density of states (12 atoms, 75 k-points, 700-point k-mesh for the density of states): 54 s on 16 vCPUs (Intel Xeon)."]}}